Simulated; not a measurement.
{"material": "amorphous As₂₇Te₂₉S₂₇Se₁₇", "family": "infrared chalcogenide glasses", "design": {"base": "As", "second": "Se", "second_percent": 17, "third": "Te", "third_percent": 29, "fourth": "S", "fourth_percent": 27}, "nominal_atomic_percent": {"As": 27.0, "S": 27.0, "Se": 17.0, "Te": 29.0}, "method": "One cell of this glass, which learned potentials quenched from the melt and DFT then relaxed. One cell's values scatter about the glass's. The melts were cooled under a load, which was chosen to bring six trial glasses near their measured densities. So fast a quench leaves more disorder than a real glass has, and the composition may really crystallise or unmix. VASP then calculated the cells in r²SCAN+rVV10 at one k-point, without spin. A cell counts as relaxed if no force is over 0.15 eV/Å. A learned potential proposes how the ions follow a strain or a field, and directions in which it slides are pinned. That can leave one cell's modulus a fifth too high. The moduli are Voigt's averages, an upper bound. Neighbours are counted within 0.4 Å of the sum of their covalent radii but not across four-membered rings, and their means are over the atoms. The mean bond length averages each kind of bond's median. The formation energy is from the elements' crystals and molecules, whose runs had their own cutoff and k-meshes, with no correction. The electrons' responses are plain r²SCAN's. The spectrum is of independent electrons on a finer mesh, with the empty bands raised by HSE06's shift. Tauc's line is fitted where α is 100,000 to 400,000 per cm. The index is at 1550 nm, from that spectrum alone. The index leaves out the defects' absorption, below the Tauc gap or under 0.25 eV in r²SCAN. A nearly gapless cell's index can be a fifth from the others'.", "check_against_measurements": {"summary": "Against measurements on chalcogenide films and glasses, this method's mean error, and its root-mean-square error in a change, were: density 3% low and 4% (32 cases, and 1 with no value); Young's modulus 14% low and 20% (32 cases); index 7% high and 11% (18 cases); dielectric constant κ 4% high and 24% (8 cases, and 2 with no value); Tauc gap 22% low and 29% (27 cases). Over amorphous materials of all sorts, they were 1% high and 2% for 50 bond lengths, and 1% high and 13% for 53 coordination numbers. Between like materials the Tauc gap did no better than predicting no change. There were too few cases to judge dielectric constant κ. No formation energy or thermal conductivity was compared.", "properties": {"density": {"bar": "met", "least_change_taken_as_resolved": "10%"}, "Young's modulus": {"bar": "missed, with an error in a change of 20%, against a bar of 13% and 44% for predicting no change", "least_change_taken_as_resolved": "22%"}, "refractive index": {"bar": "missed, with an error in a change of 11%, against a bar of 3.5% and 22% for predicting no change", "least_change_taken_as_resolved": "13%"}, "mean bond length": {"bar": "missed, with an error in a change of 2.7% among films, against a bar of 2% and 22% for predicting no change", "least_change_taken_as_resolved": "4%"}, "mean coordination number": {"bar": "missed, with an error in a change of 13% (15% among films), against a bar of 10% and 69% for predicting no change", "least_change_taken_as_resolved": "17%"}}, "failed": {"Tauc gap, between like materials": "an error in a change of 29%, against a bar of 9% and 24% for predicting no change"}}, "atoms_in_the_cell": {"As": 26, "S": 26, "Se": 17, "Te": 28}, "density_g_per_cm3": 4.346, "youngs_modulus_gpa": 17.403, "mean_coordination": 2.351, "mean_bond_length_angstrom": 2.458, "formation_energy_ev_per_atom": 0.002, "static_dielectric_constant": 14.749, "refractive_index": 3.166, "tauc_gap_ev": 1.038, "bulk_modulus_gpa": 12.785, "shear_modulus_gpa": 6.835, "electronic_dielectric_constant": 9.78, "hse06_gap_between_levels_at_gamma_ev": 1.255, "failures": [], "structure_from_the_learned_potential": {"cubic_cell_side_angstrom": 14.315, "positions_angstrom": {"As": [[12.814, 3.085, 1.64], [3.786, 1.219, 2.621], [7.991, 0.689, 6.889], [9.367, 4.049, 6.022], [3.807, 4.175, 9.876], [6.634, 4.766, 7.734], [10.882, 4.408, 9.894], [13.839, 3.588, 9.008], [4.748, 3.643, 5.2], [1.021, 6.083, 6.889], [8.211, 4.019, 0.494], [6.799, 11.87, 11.308], [3.026, 5.158, 13.137], [10.825, 12.879, 6.604], [9.132, 7.057, 8.339], [6.366, 5.538, 11.996], [6.695, 8.763, 13.007], [10.066, 9.059, 12.719], [2.118, 14.273, 14.233], [10.901, 10.003, 8.768], [12.529, 10.689, 0.705], [5.623, 10.75, 1.462], [12.929, 0.232, 0.159], [9.685, 1.366, 13.003], [4.707, 0.09, 11.766], [5.627, 13.103, 4.831]], "S": [[10.099, 11.812, 9.738], [13.878, 12.46, 0.392], [3.53, 11.462, 1.082], [8.588, 12.937, 6.165], [7.487, 5.285, 5.668], [12.067, 4.549, 7.943], [8.333, 10.258, 13.59], [4.785, 3.229, 2.945], [5.816, 0.56, 6.244], [6.339, 13.36, 12.975], [3.705, 1.561, 0.348], [8.778, 9.215, 8.894], [9.379, 4.717, 12.964], [2.872, 13.249, 12.373], [6.961, 6.708, 8.891], [3.384, 13.111, 5.127], [1.067, 5.298, 8.981], [2.416, 3.583, 11.61], [8.479, 3.623, 8.258], [11.715, 10.58, 12.892], [10.391, 6.635, 10.205], [13.728, 1.044, 2.144], [5.65, 8.606, 0.683], [4.314, 6.509, 11.841], [5.358, 10.178, 11.831], [10.327, 7.82, 0.321]], "Se": [[2.533, 3.005, 6.064], [10.381, 7.248, 4.678], [9.733, 13.32, 13.489], [6.081, 5.104, 0.041], [5.73, 14.076, 2.621], [12.972, 4.171, 11.185], [8.952, 1.894, 5.031], [4.409, 5.995, 4.772], [13.778, 7.924, 7.287], [10.523, 2.493, 1.833], [5.179, 13.004, 9.862], [10.969, 10.509, 6.308], [7.533, 1.87, 13.942], [5.191, 9.907, 3.71], [1.043, 6.643, 12.945], [0.336, 1.199, 13.09], [5.907, 3.432, 10.829]], "Te": [[12.813, 8.868, 3.933], [11.361, 5.824, 13.803], [0.515, 0.138, 9.697], [1.812, 9.689, 1.46], [14.282, 11.209, 9.708], [8.673, 0.783, 10.63], [13.151, 1.384, 5.894], [2.041, 8.955, 13.039], [12.238, 13.227, 10.345], [1.421, 3.852, 3.393], [8.44, 7.886, 3.197], [9.086, 13.427, 1.625], [13.958, 7.431, 1.782], [11.882, 13.736, 4.311], [10.536, 11.217, 2.445], [0.27, 13.646, 7.072], [2.117, 9.507, 5.335], [2.692, 8.849, 9.463], [3.212, 11.468, 6.931], [3.496, 7.105, 7.246], [0.309, 11.157, 4.063], [14.285, 8.365, 9.773], [7.497, 9.94, 4.772], [10.893, 1.156, 9.107], [10.11, 4.864, 3.207], [3.53, 2.019, 8.401], [2.145, 6.516, 3.08], [12.953, 4.409, 3.936]]}}, "structure_relaxed_by_dft": {"cubic_cell_side_angstrom": 14.327, "positions_angstrom": {"As": [[12.776, 3.247, 1.579], [4.011, 1.204, 2.429], [8.074, 0.544, 6.885], [9.389, 3.984, 6.024], [3.723, 4.184, 9.661], [6.584, 4.764, 7.635], [10.71, 4.575, 10.073], [13.52, 3.297, 9.254], [4.965, 3.411, 5.11], [0.621, 5.694, 6.473], [7.989, 4.433, 0.455], [6.692, 12.037, 11.326], [2.888, 5.363, 12.836], [11.053, 13.035, 6.847], [9.049, 7.011, 8.148], [6.19, 5.689, 11.818], [6.816, 8.889, 13.008], [10.094, 9.192, 12.928], [1.96, 14.299, 0.038], [11.071, 9.855, 8.733], [12.408, 10.698, 0.97], [5.943, 10.537, 1.838], [12.737, 0.208, 0.264], [9.365, 1.495, 13.107], [4.264, 14.298, 11.68], [6.251, 13.074, 4.269]], "S": [[10.1, 11.591, 9.889], [13.712, 12.53, 0.858], [4.006, 11.512, 1.152], [8.856, 12.8, 6.292], [7.541, 5.199, 5.571], [11.79, 4.143, 8.068], [8.322, 10.497, 13.551], [4.792, 3.323, 2.818], [5.984, 0.142, 6.081], [6.088, 13.631, 12.867], [3.618, 1.561, 0.187], [8.893, 9.287, 8.302], [9.238, 5.147, 12.99], [2.647, 12.999, 12.626], [6.854, 6.789, 8.683], [4.027, 12.609, 4.346], [0.936, 4.231, 8.196], [2.192, 3.767, 11.359], [8.404, 3.649, 8.283], [11.745, 10.7, 13.116], [10.243, 6.8, 10.063], [13.537, 1.179, 2.157], [5.859, 8.581, 0.709], [4.16, 6.679, 11.502], [5.403, 10.237, 11.849], [10.256, 8.066, 0.59]], "Se": [[2.865, 2.664, 5.993], [10.606, 7.398, 4.977], [9.203, 13.572, 13.893], [5.825, 5.388, 14.195], [6.162, 0.094, 2.268], [12.933, 4.778, 11.154], [8.994, 1.798, 5.042], [4.44, 5.906, 4.928], [13.72, 7.496, 7.501], [10.359, 2.826, 1.752], [4.867, 12.807, 9.875], [11.725, 10.761, 6.589], [7.254, 2.328, 13.895], [5.206, 9.154, 3.721], [0.97, 7.039, 12.907], [0.194, 1.068, 13.128], [5.74, 3.504, 10.79]], "Te": [[12.702, 8.689, 3.992], [11.226, 6.062, 14.001], [1.228, 13.744, 9.414], [2.262, 9.882, 1.583], [14.202, 11.423, 10.013], [8.415, 0.798, 10.756], [13.622, 1.279, 5.936], [1.946, 9.371, 12.816], [11.746, 13.101, 10.84], [1.387, 3.781, 3.216], [8.469, 8.258, 3.833], [9.991, 13.942, 2.042], [13.942, 7.48, 1.807], [12.143, 13.716, 4.535], [10.266, 11.238, 2.48], [1.182, 13.72, 6.694], [1.95, 9.744, 5.727], [2.07, 9.527, 9.791], [3.949, 11.577, 6.531], [3.136, 6.547, 6.966], [0.831, 11.238, 3.727], [0.178, 7.369, 9.943], [6.798, 9.736, 5.604], [10.847, 1.047, 9.506], [10.089, 4.943, 3.312], [3.847, 1.888, 8.313], [1.964, 6.482, 2.905], [12.97, 4.365, 3.949]]}}, "run_times": ["melt and quench on a learned NEP in LAMMPS, and an anneal on PET-MAD-S 1.6, 6 runs (97 to 103 atoms): 981 to 1,381 s each on 4 vCPUs (AMD EPYC).", "r²SCAN+rVV10 relaxation in VASP, 6 runs (97 to 103 atoms): 823 to 4,150 s each on 16 vCPUs (AMD EPYC, Intel Xeon).", "r²SCAN response to a field in VASP, 3 runs (97 to 103 atoms): 1,372 to 3,245 s each on 16 vCPUs (AMD EPYC, Intel Xeon).", "r²SCAN+rVV10 force constants in VASP, 3 runs (97 to 103 atoms): 510 to 738 s each on 16 vCPUs (AMD EPYC, Intel Xeon).", "r²SCAN+rVV10 elastic constants in VASP, 5 runs (97 to 103 atoms): 856 to 1,367 s each on 16 vCPUs (AMD EPYC, Intel Xeon).", "HSE06 levels in VASP, 4 runs (97 to 103 atoms): 167 to 310 s each on 16 vCPUs (AMD EPYC, Intel Xeon).", "r²SCAN optical spectrum in VASP, 4 runs (97 to 103 atoms): 589 to 1,054 s each on 16 vCPUs (AMD EPYC, Intel Xeon).", "r²SCAN response to a field in VASP, with no result: 111 s on 16 vCPUs (AMD EPYC).", "r²SCAN+rVV10 elastic constants in VASP, with no result: 553 s on 16 vCPUs (Intel Xeon)."]}